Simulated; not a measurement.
{"formula": "ZrNi", "space_group": "Cmcm", "property": "relaxed structure and ground state", "method": {"name": "r²SCAN", "program": "dft", "in_general": "The crystal is relaxed with density functional theory in a plane-wave PAW code, using r²SCAN, a meta-GGA functional, with spin. DFT starts from a learned potential's guess (PET-MAD or PET-OMat) where that lies near the starting structure, and from the starting structure too where the guess goes far. A few collinear magnetic orders are tried wherever a moment survives, and the relaxation keeps the starting symmetry unless such an order lowers it. All this is at 0 K, for perfectly ordered crystals, without zero-point energy, spin–orbit coupling, a Hubbard U or long-range dispersion forces."}, "structure": {"cell": {"a": 3.266, "b": 10.022, "c": 4.044}, "sites": [["Zr", "4c", 0, 0.1381, 0.25], ["Ni", "4c", 0, 0.4169, 0.25]], "relaxed_in": "r²SCAN", "starting_structure": "a measured one from the Crystallography Open Database", "before_relaxation": {"space_group": "Cmcm", "cell": {"a": 3.268, "b": 9.937, "c": 4.101}, "sites": [["Zr", "4c", 0, 0.1391, 0.25], ["Ni", "4c", 0, 0.4183, 0.25]]}}, "values": {"volume_Å3_per_atom": 16.54, "density_g_per_cm3": 7.52, "formation_energy_eV_per_atom": -0.456, "cohesive_energy_eV_per_atom": 5.63, "band_gap_eV": 0.0, "magnetic_order": "none"}, "measured": ["Measured at an unlisted temperature: a = 3.268 Å, b = 9.937 Å and c = 4.101 Å (Kirkpatrick et al., Acta Crystallographica 15, 252, 1962; COD 2310219). The relaxed volume is 0.6% smaller. In the measured cell, the relaxed fractional coordinates put every atom within 0.02 Å of its measured place."], "notes_on_the_results": {"notes": ["Relaxed ZrNi: space group Cmcm, 4 atoms in the primitive cell, 16.54 Å³ per atom, 7.52 g/cm³", "Neighbours: Zr has 7 Ni (4 at 2.66, 2 at 2.75 and 1 at 2.79 Å) and 8 Zr (2 at 3.27 and 6 at 3.43 Å). Ni has 2 Ni at 2.62 Å and 7 Zr (4 at 2.66, 2 at 2.75 and 1 at 2.79 Å).", "Formation energy: −0.456 eV per atom, from ω-Zr (space group P6/mmm, lower in r²SCAN than its usual form) and ferromagnetic fcc Ni (space group Fm-3m).", "Cohesive energy: 5.63 eV per atom, from free atoms. The elements' own are Zr 5.69, Ni 4.65. The calculated values leave out spin–orbit coupling.", "Magnetism: no moments. No lower state came from starting with parallel or opposed spins.", "Band gap (r²SCAN): none, so it is a metal. The density of states at the Fermi level, averaged over about 0.1 eV, is 0.49 per eV per atom."]}, "run_times": {"this_calculation": ["r²SCAN single point, 10 runs: from 3 s (4 atoms, 480 k-points, light settings) to 71 s (4 atoms, 480 k-points, spin-polarised, light settings) on 4 vCPUs, summing to 5.3 min.", "r²SCAN relaxation (4 atoms, 576 k-points, 6 steps): 35 s on 4 vCPUs (AMD EPYC).", "r²SCAN relaxation (4 atoms, 3,300 k-points, 8 steps): 44 s on 16 vCPUs (AMD EPYC).", "r²SCAN single point with band energies (4 atoms, 648 k-points, bands at 509 k-points): 11 s on 4 vCPUs (AMD EPYC).", "Together these used 36 vCPU-minutes."]}}